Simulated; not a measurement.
{"formula": "Li2MgN2H2", "space_group": "Pbcn", "property": "orbital make-up of the electronic states", "method": {"name": "r²SCAN, with Löwdin's projections of the states", "program": "our DFT code", "known_error": "In our tests on 61 crystals, our DFT code and VASP agreed within 0.05 eV on a centre and 1 point on a share nine times in ten, but another choice of orbitals often changes a share by 10 to 60% of itself, and typically moves a centre by 0.1 eV, or by 0.3 for an early metal's d and 0.7 for a metal's p."}, "notes": ["Our DFT code projects the states on free atoms' orbitals, made orthogonal by Löwdin's method, and our own script averages over energy, so counts and shares are approximate.", "A shell's centre is the mean energy of the middle 80% of its filled states, over all its element's atoms, and its marks are the means around their 10% and 90% points. Its count includes its share of the bonds, so a formally empty shell has one too.", "What a shell has below the lowest energy that is counted, as in the 2s bands of N, O and F, is left out, so its count can be short.", "Energies are from the valence-band top, and states are counted down to −12 eV. A shell may have gaps between its marks, so its centre is a mean and needn't be a level. Weight in a distant band can pull a mark far out, and the centre too.", "The shares of the highest filled and the lowest empty state are means over any states that are degenerate with them. Those within 0.3 eV can differ, since a flatter band nearby can outweigh that state.", "The remaining notes are on the crystal's structure and ground state.", "The gap in r²SCAN is typically 20 to 30% too narrow, by our tests."], "caution": "Some of these results are doubtful; see the notes after them.", "values": {"filled_shells": {"N 2p": {"electrons_per_atom": 4.8, "centre_eV": -2.0, "lower_mark_eV": -4.9, "upper_mark_eV": -0.5}, "H 1s": {"electrons_per_atom": 0.3, "centre_eV": -4.74, "lower_mark_eV": -5.3, "upper_mark_eV": -3.7}}, "shares_within_0.3_eV_of_the_valence_band_top_percent": {"N 2p": 96, "the rest": 4}, "shares_within_0.3_eV_of_the_conduction_band_bottom_percent": {"H 1s": 8, "N 2p": 8, "the rest": 84}, "shares_of_the_highest_filled_state_percent": {"N 2p": 98, "the rest": 2}, "shares_of_the_lowest_empty_state_percent": {"H 1s": 8, "N 2p": 3, "the rest": 89}}, "structure": {"cell": {"a": 5.069, "b": 9.612, "c": 5.161}, "sites": [["Li", "4c", 0, 0.0109, 0.25], ["Li", "4c", 0, 0.2538, 0.25], ["Mg", "4c", 0, 0.7378, 0.25], ["N", "8d", 0.2277, 0.1408, 0.0024], ["H", "8d", 0.1638, 0.4442, 0.4469]], "relaxed_in": "r²SCAN", "starting_structure": "a calculated one from the Materials Project"}, "ground_state": {"method": "r²SCAN", "program": "our DFT code", "energy_above_hull_meV_per_atom": 0, "magnetic_order": "none"}, "notes_on_the_results": {"notes": ["The rest of the states lies in shells that aren't named, such as most elements' outer s, or in no orbital, as between the atoms. At the conduction-band bottom it is so large that the named shells are a poor description. Most metals' empty p shells aren't projected on, so their neighbours' counts and shares take in part of that weight."]}, "run_times": {"this_property": ["Our DFT code, r²SCAN single point with density of states (28 atoms, 75 k-points, 726-point k-mesh for the density of states): 13 s on 16 vCPUs (AMD EPYC)."]}}